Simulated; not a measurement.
{"step": "SiHN(C(CH3)(NCH3))(CH3)* → Me-amd* + SiH*", "abbreviations": {"Me-amd": "N,N'-dimethylacetamidinate, C4H9N2"}, "face": "Co(0001)", "about": "Part of a network of reactions for the thermal atomic layer deposition of Co on itself. The slab was cut from the crystal at rev-vdW-DF2's lattice (a = 2.478, c = 4.003 Å), and is 6.0 Å thick, with its lowest 50% of atoms held. It's a magnet in rev-vdW-DF2, with up to 1.7 μB on an atom, and the learned potentials that proposed its structures take no spin. In rev-vdW-DF2's tests of this slab with Cl, CO and an adatom, a finer k-mesh than the energies' moved an energy of adsorption by up to 0.02 eV (1.2%), a wider cell (where the site was the same) by 0.01 eV (0.7%), and more held layers by 0.02 eV (0.9%), where the percentages are of those energies' mean size. r²SCAN+rVV10 makes the clean slab a stronger magnet than rev-vdW-DF2 does (1.80 μB an atom against 1.67), and can stand apart on it: counted from CH₄ and H₂, it puts a C atom 0.67 eV higher, against at most 0.13 on the pure metals without spin.", "method": "Plane-wave PAW DFT in our DFT code. rev-vdW-DF2 made the structures and vibrations, from starts that learned potentials proposed, and r²SCAN+rVV10, optB88-vdW and RPBE are single points on those structures. optB88-vdW is close kin to rev-vdW-DF2, so their agreement shows little, and RPBE has no dispersion, so it binds large fragments too weakly. A star marks what is adsorbed. Each fragment is alone in its cell on a clean face, where a film that grows is crowded and rough. Energies are electronic, with no zero-point energy unless they say so. The slab is Co64, with its lowest 32 atoms held, in a cell of 0.85 nm² by 22.5 Å, with a dipole correction. Its k-mesh is 2×2 shifted for structures and 3×3 shifted for energies, which are extrapolated from a Gaussian smearing of 0.2 eV. Each energy had a search for lower electronic states. rev-vdW-DF2's also tested for a magnet, and the other methods have spin only where it found one. Wavenumbers are with the slab held still, so by the reduced mass the stretch of a bond to one of its atoms is too low, by up to about half where that atom is much the lighter. Reactants and products are each at their lowest found, and apart, from runs that aren't among those timed here. Atoms count as bonded within 1.22 times the sum of their covalent radii plus 0.1 Å, and hollows of different stacking aren't told apart.", "search": "The learned potential PET-MAD began 18 scans and 40 guesses with the bonds half made, and refined the lowest, which it also tried at 24 other places. Another learned potential climbed from 32 copies of the lowest tops. DFT tried 3 of the lowest paths, and a lower one may exist. Moves between sites and conformers are taken to be faster than the step. One calculator jumped between all these structures, which is the likely cause of any warning on its trajectory's energy.", "known_errors": ["Against 15 barriers of small molecules on Ru, Rh, Ir and NiAl, derived from measurements (three are those of functionals that match molecular beams, one of them RPBE), the mean absolute error was 0.41 eV (46% of the mean size) in rev-vdW-DF2, 0.50 (55%) in r²SCAN+rVV10, 0.35 (39%) in optB88-vdW and 0.16 (18%) in RPBE. On average rev-vdW-DF2 put the 7 from the gas 0.56 eV (77%) too low, the 5 splittings on the surface 0.29 eV (31%) too low and the 3 recombinations 0.28 eV (22%) too high. In rev-vdW-DF2, 29 differences between them of over 0.2 eV (0.87 on average) were 58% off, and 86% had the right sign. So rev-vdW-DF2 missed our pass mark (0.2 eV and 25%, with differences under 50% off and 85% right in sign). RPBE met it. Trends between faces are barely tested. No measured case had a halogen, a precursor or a large ligand, or was on Mo or a silicide.", "A random 162 steps were searched again on PET-MAD alone, about three times as hard and from another seed. In rev-vdW-DF2 its top was over 0.1 eV lower (about 14% of a typical barrier) in 24, and that much higher in 11. Only 10 of the lower ones were converged saddles that lead to the products, and those were at most 0.5 eV lower.", "As a test of the program alone, VASP made r²SCAN+rVV10 single points on the same structures for 1099 steps of smaller fragments without spin. Its barriers differed from our DFT code's by a mean 0.004 eV (0.6% of their mean size), and by at most 0.03."], "outcome": "The top is a saddle that was converged on DFT's forces, with a negative curvature along its mode. DFT relaxations from its two sides gave the structures before and after it. Those could stop at 0.05 eV/Å, so either may be a shelf and no true minimum.", "top_above_the_reactants_eV": {"rev-vdW-DF2": 0.22, "r²SCAN+rVV10": 0.28, "optB88-vdW": 0.22, "RPBE": 0.25, "range": "0.06 eV, 25% of their mean size (0.06 eV without RPBE)"}, "reaction_energy_eV": {"rev-vdW-DF2": -0.05, "r²SCAN+rVV10": -0.02, "optB88-vdW": -0.02, "RPBE": -0.02, "range": "0.03 eV, of values near zero (0.03 eV without RPBE)", "signs": "too near zero to tell"}, "rates": {"about": "By transition-state theory, at kT/h over the highest in free energy of the top and the two sides, with no tunnelling, diffusion or count of equivalent paths. Where two fragments meet, a constant is per site, and is to be multiplied by both coverages. The adsorbate's atoms vibrate harmonically on a rigid slab, with imaginary modes and those under 50 cm⁻¹ raised to that, which understates the entropy of what is loosely bound.", "°C": [200, 300, 400], "forward": {"rev-vdW-DF2_zero_point_change_to_the_top_eV": -0.03, "rev-vdW-DF2_prefactor_over_the_top_at_300_°C_per_s": "9.1e+12", "log10_rate_constant_per_s": {"rev-vdW-DF2": [10.9, 11.3, 11.6], "r²SCAN+rVV10": [10.3, 10.8, 11.1], "optB88-vdW": [10.9, 11.3, 11.6], "RPBE": [10.7, 11.1, 11.4], "range": [0.6, 0.5, 0.5], "range_without_RPBE": [0.6, 0.5, 0.5]}}, "backward": {"rev-vdW-DF2_zero_point_change_to_the_top_eV": 0.0, "rev-vdW-DF2_prefactor_over_the_top_at_300_°C_per_s": "3.2e+12", "log10_rate_constant_per_s": {"rev-vdW-DF2": [9.6, 10.1, 10.5], "r²SCAN+rVV10": [9.3, 9.9, 10.3], "optB88-vdW": [9.9, 10.3, 10.7], "RPBE": [9.6, 10.1, 10.5], "range": [0.6, 0.4, 0.4], "range_without_RPBE": [0.6, 0.4, 0.4]}}}, "in_rev-vdW-DF2": {"apart": {"SiHN(C(CH3)(NCH3))(CH3)*": "N to 1 Co (×2); Si to 3 Co", "Me-amd*": "N to 2 Co; N to 1 Co", "SiH*": "Si to 3 Co"}, "along_the_path": {"before": {"eV_against_the_top_on_the_structures_mesh": -0.21, "parting_N11–Si16_Å": 1.93, "bonded": "N to 1 Co (×2); Si to 3 Co"}, "top": {"eV_against_the_top_on_the_structures_mesh": 0.0, "parting_N11–Si16_Å": 2.6, "bonded": "N to 1 Co (×2); Si to 4 Co"}, "after": {"eV_against_the_top_on_the_structures_mesh": -0.06, "parting_N11–Si16_Å": 3.37, "bonded": "N to 1 Co (×2); Si to 3 Co"}}, "at_the_top": {"bonds_to_the_slab_Å": {"N5–Co(s)": [1.95], "N11–Co(s)": [1.99], "Si16–Co(s)": [2.16, 2.17, 2.59, 2.61]}, "own_bonds_Å": {"C1–N5": 1.47, "N5–C6": 1.33, "C6–C7": 1.51, "C6–N11": 1.35, "N11–C12": 1.47, "Si16–H17": 1.51}, "bader_charge_e": -0.08, "bader_charges_e": {"C1": 0.32, "N5": -1.1, "C6": 0.99, "C7": 0.01, "N11": -1.12, "C12": 0.31, "Si16": 1.02}, "work_function_eV": {"clean": 5.21, "with_it": 3.67}, "d_band_centre_of_the_bonded_atoms_when_clean_eV": -1.39, "moment_of_the_cell_μB": {"clean": 106.89, "with_it": 105.04}, "largest_move_of_a_slab_atom_Å": 0.22, "wavenumbers_cm-1": "89i 48 68 93 108 112 187 203 220 229 240 247 280 362 375 434 436 521 546 596 609 803 948 1000 1018 1067 1078 1095 1121 1128 1343 1352 1367 1396 1405 1419 1425 1427 1435 1460 1468 2050 2869 2887 2919 2943 2950 2958 2968 3022 3061", "structure_Å": "C1 0.00 0.00 2.82; H2 -1.08 -0.16 2.99; H3 0.50 0.18 3.79; H4 0.11 0.93 2.23; N5 0.61 -1.11 2.08; C6 0.95 -2.20 2.76; C7 0.52 -2.39 4.19; H8 1.32 -2.11 4.90; H9 0.26 -3.44 4.38; H10 -0.37 -1.78 4.42; N11 1.69 -3.15 2.16; C12 2.04 -4.35 2.93; H13 1.18 -5.04 3.01; H14 2.84 -4.89 2.41; H15 2.40 -4.10 3.94; Si16 3.98 -2.02 1.65; H17 4.01 -2.00 3.16; Co(s) 0.81 -0.94 0.14; Co(s) 2.10 -3.12 0.21; Co(s) 5.75 -0.99 0.06; Co(s) 4.63 -3.21 -0.04; Co(s) 3.29 -0.85 -0.04"}}, "run_times": ["a search for a fragment's poses with the learned potential PET-MAD (81 atoms): 594 s on 16 vCPUs (AMD EPYC).", "a search for a step's saddles with the learned potential PET-MAD (81 atoms): 878 s on 16 vCPUs (AMD EPYC).", "rev-vdW-DF2 search for a saddle and its ends in our DFT code, with the learned potential PET-MAD choosing the steps, 2 runs (81 atoms): 550 to 1,090 s each on 16 vCPUs (Intel Xeon).", "rev-vdW-DF2 relaxation of a slab in our DFT code (64 atoms): 82 s on 16 vCPUs (Intel Xeon).", "rev-vdW-DF2 single point on a slab in our DFT code, with a search for lower electronic states, 3 runs (64 to 81 atoms): 138 to 303 s each on 16 vCPUs (AMD EPYC, Intel Xeon).", "r²SCAN+rVV10 single point on a slab in our DFT code, with a search for lower electronic states, 2 runs (64 to 81 atoms): 241 to 394 s each on 16 vCPUs (AMD EPYC).", "optB88-vdW single point on a slab in our DFT code, with a search for lower electronic states, 2 runs (64 to 81 atoms): 277 to 506 s each on 16 vCPUs (Intel Xeon).", "RPBE single point on a slab in our DFT code, with a search for lower electronic states, 2 runs (64 to 81 atoms): 124 to 140 s each on 16 vCPUs (AMD EPYC).", "searches for saddles and their ends with a learned potential, and not DFT (81 atoms): 35 s on one shared H100.", "rev-vdW-DF2 force constants of an adsorbate by finite differences in our DFT code, 3 runs (81 atoms): 621 to 1,164 s each on 16 vCPUs (AMD EPYC, Intel Xeon)."]}